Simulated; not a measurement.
{"formula": "Ca2U2O7", "space_group": "P-1", "property": "electric field gradients and quadrupole couplings", "method": {"name": "r²SCAN+U (U = 1 eV on uranium)", "program": "dft", "known_error": "In our tests on 74 crystals, none a known magnet or with a U, 83 quadrupole couplings lay typically 10% from the measured ones, but small ones can be far off, and in four salts with nearly degenerate d orbitals Fe's Mössbauer splittings were mostly 1.6 to 3 times too large."}, "notes": ["The gradients are for atoms at rest. Vzz is the tensor's principal value of largest size. A coupling is the size of eQVzz/h, for the isotope's tabulated quadrupole moment Q (Stone, IAEA, INDC(NDS)-0833, 2021). A site's number counts its element's sites in the structure's order.", "Spin–orbit coupling is left out, which can move the gradients at and beside U. In our tests it moved some heavy elements' by next to nothing, and Bi's in Bi₂Se₃ by over half.", "The gradients are those of the magnetic state, whose order, uneven filling of the orbitals or slight distortion can give a site a gradient or an asymmetry that the structure's symmetry forbids. Where it makes a site's atoms differ, the largest is given. An NQR line leaves out the hyperfine field of that order, which would split it.", "The remaining notes are on the crystal's structure and ground state.", "The ground state's moments on uranium are the spins alone, without the orbital moments that spin–orbit coupling brings. The real moments on uranium, and their order, may be quite different, or they may vanish.", "In our tests on UO₂, CeO₂ and CeF₃, the gap in r²SCAN+U was about 1 to 3 eV too narrow (against the measured gaps in Chen and Kaltsoyannis, J. Phys. Chem. C 126, 11426, 2022; Lukens et al., Chemical Science, 2023; and Itoh et al., Journal of Luminescence, 2009).", "With spin–orbit coupling a gap in r²SCAN+U is usually too narrow, so it needn't be nearer the real one than the gap without.", "r²SCAN+U can choose the wrong magnetic order, or give one to a crystal that really has none."], "caution": "Some of these results are doubtful; see the notes after them.", "values": {"sites": {"Ca1": {"Vzz_1e21_V_per_m2": 2.85, "asymmetry": 0.36, "isotope": "43Ca", "quadrupole_coupling_size_MHz": 2.81, "highest_NQR_line_MHz": 0.595}, "Ca2": {"Vzz_1e21_V_per_m2": -2.49, "asymmetry": 0.45, "isotope": "43Ca", "quadrupole_coupling_size_MHz": 2.45, "highest_NQR_line_MHz": 0.515}, "U1": {"Vzz_1e21_V_per_m2": null}, "U2": {"Vzz_1e21_V_per_m2": null}, "U3": {"Vzz_1e21_V_per_m2": null}, "O1": {"Vzz_1e21_V_per_m2": 2.33, "asymmetry": 0.69, "Vzz_axis": "at 76° to its shortest bond (to U)", "isotope": "17O", "quadrupole_coupling_size_MHz": 1.44, "highest_NQR_line_MHz": 0.401}, "O2": {"Vzz_1e21_V_per_m2": 2.65, "asymmetry": 0.72, "Vzz_axis": "at 77° to its shortest bond (to U)", "isotope": "17O", "quadrupole_coupling_size_MHz": 1.64, "highest_NQR_line_MHz": 0.455}, "O3": {"Vzz_1e21_V_per_m2": 2.18, "asymmetry": 0.53, "Vzz_axis": "at 68° to its shortest bond (to U)", "isotope": "17O", "quadrupole_coupling_size_MHz": 1.35, "highest_NQR_line_MHz": 0.387}, "O4": {"Vzz_1e21_V_per_m2": -0.76, "asymmetry": 0.78, "Vzz_axis": "at 88° to its shortest bond (to U)", "isotope": "17O", "quadrupole_coupling_size_MHz": 0.47, "highest_NQR_line_MHz": 0.129}, "O5": {"Vzz_1e21_V_per_m2": 0.94, "asymmetry": 0.57, "Vzz_axis": "at 71° to its shortest bond (to U)", "isotope": "17O", "quadrupole_coupling_size_MHz": 0.58, "highest_NQR_line_MHz": 0.165}, "O6": {"Vzz_1e21_V_per_m2": -0.74, "asymmetry": 0.94, "Vzz_axis": "at 78° to its shortest bond (to U)", "isotope": "17O", "quadrupole_coupling_size_MHz": 0.456, "highest_NQR_line_MHz": 0.122}, "O7": {"Vzz_1e21_V_per_m2": 1.17, "asymmetry": 0.62, "Vzz_axis": "at 46° to its shortest bond (to U)", "isotope": "17O", "quadrupole_coupling_size_MHz": 0.723, "highest_NQR_line_MHz": 0.204}}}, "structure": {"cell": {"a": 6.383, "b": 6.858, "c": 7.855, "alpha": 89.66, "beta": 72.17, "gamma": 79.62}, "sites": [["Ca", "2i", 0.469, 0.2577, 0.3802], ["Ca", "2i", 0.4931, 0.2356, 0.8769], ["U", "1a", 0, 0, 0], ["U", "1b", 0, 0, 0.5], ["U", "2i", 0.013, 0.5276, 0.2461], ["O", "2i", 0.0647, 0.3016, 0.0244], ["O", "2i", 0.067, 0.3054, 0.4456], ["O", "2i", 0.0713, 0.8663, 0.2298], ["O", "2i", 0.3153, 0.4459, 0.6714], ["O", "2i", 0.3323, 0.9223, 0.4464], ["O", "2i", 0.3407, 0.4795, 0.1682], ["O", "2i", 0.3466, 0.9288, 0.8889]], "relaxed_in": "r²SCAN+U (U = 1 eV on uranium)", "starting_structure": "a guess, made by putting other elements into another crystal's structure, and relaxing or resizing it with learned potentials"}, "ground_state": {"method": "r²SCAN+U", "program": "dft", "energy_above_hull_meV_per_atom": 0, "magnetic_order": "ferromagnetic", "kind_of_order_is_decided_in_this_method": false}, "notes_on_the_results": {"notes": ["In 10²¹ V/m², Vzz comes out as +68.4 (asymmetry 0.39) at U1, +62.3 (asymmetry 0.58) at U2 and −11.1 (asymmetry 0.42) at U3. That isn't given as a value, since the f shell may be partly filled, and this calculation can't be relied on for which of its orbitals are filled.", "By Löwdin's projections, O1's p orbital along the axis of Vzz holds 1.59 electrons, and the two across it 1.63 each on average; O2's p orbital along the axis of Vzz holds 1.59 electrons, and the two across it 1.63 each on average; O3's p orbital along the axis of Vzz holds 1.58 electrons, and the two across it 1.62 each on average. These counts move charge from anions to cations, so they compare only between sites with like neighbours, and to about 0.03 electron. In our tests an imbalance of under 0.2 electron followed the gradient poorly.", "Where the asymmetry is near 1, Vzz's sign and axis say little.", "The remaining notes are on the crystal's structure and ground state.", "The magnetic order is undecided, since the lowest states are too close to rank with confidence.", "The gap depends on the order: in r²SCAN+U and on the same k-points, another state, with opposed spins and no net moment, has a gap that is 0.19 eV wider.", "The electrons with a U may settle in several states, and this is the lowest that a search found in this cell."]}, "run_times": {"this_property": ["r²SCAN+U single point with electric field gradients (22 atoms, 144 k-points, spin-polarised): 3.7 min on 16 vCPUs (Intel Xeon).", "r²SCAN+U single point (22 atoms, 144 k-points, spin-polarised): 3.8 min on 16 vCPUs (Intel Xeon).", "Together these used 2.0 vCPU-hours."]}}